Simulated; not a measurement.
{"material": "amorphous SiO₂/largely crystalline HfO₂ with an oxide layer of 50% Gd and 50% P", "family": "dipole layers between amorphous silica and largely crystalline hafnia", "design": {"dopant": "P", "codopant": "Gd", "share": 50}, "added_cations_1e14_per_cm2": {"Gd": 3.63, "P": 3.63}, "method": "Learned potentials made this structure. NEP89 quenched the two films, and PET-MAD relaxed them, and then, with every mass set to 25 u, melted the middle of the stack at 5000 K, held it at 3200 K for 4.5 ps, cooled it to 1400 K in 9 ps and then to 100 K, and relaxed it. r²SCAN in VASP at 420 eV (PAW, Γ point, dipole correction) then relaxed it for up to 12 steps, towards 0.12 eV/Å. Atoms tagged 0 stayed where the potentials put them, and those tagged 2 moved as one body. A threshold shift is the vacuum step of a blank, which is the same stack with a layer of HfO₂, less this stack's. The learned potential is poor for open 4f shells, so it melted Y in place of Gd, and only the DFT relaxation tells the two apart. There Gd is trivalent, with its 4f electrons held in the core, so their levels are left out of the gap. In trials with P alone, no chain of bonds joined the silica to the hafnia in 3 of 16 cells. The shift of such a cell is that of two separate faces with the oxide between them, and not of a bonded gate stack. Our DFT code has no PAW file of Eu, Gd or Yb with 4f in the core, so VASP calculated these cells. The undoped ones are our DFT code's.", "check_against_measurements": "This method missed its check: for six elements, differences between mean shifts were 0.32 V off, where 0.25 was allowed and predicting no change gives 0.44. That supports a large change's direction, and not its size. The other quantities are unchecked. Measured with Gd alone, in other stacks: about −0.35 V from a cap of unknown dose, though +0.11 V without the gate's silicon overlayer (Caraveo-Frescas et al., Applied Physics Letters, 2012). No measured shift was compared for P.", "limits": "There is no silicon channel, gate metal or fixed charge, and the layer was put at the interface by hand. The potentials have no explicit long-range electrostatics. PET-MAD's energies favour large dipoles more than r²SCAN's do, so it probably exaggerates differences between layers. The slab's free faces can set its gap. The melt's height is fixed by an assumed volume for each oxide, which the added thickness mostly repeats.", "note": "This is one small glass. Its step scatters from glass to glass by 0.6 to 1.2 V, depending on the layer, so only the mean of many is a prediction. A state's shares are of its weight inside VASP's PAW spheres, and another division would give other shares.", "zero_of_the_shifts": "The blank only adds HfO₂ to HfO₂, which should shift nothing, yet its vacuum step lies 0.26 ± 0.05 V from that of the stack with no layer, for an unknown cause. So the zero of these shifts is unsure by about that much, and those from the blank were mostly more negative than the measured ones.", "threshold_shift_of_all_cells_V": {"mean": -0.364, "standard_error": 0.089, "cells": 127, "mean_from_the_stack_with_no_layer": -0.092}, "r2SCAN": {"vacuum_step_hafnia_less_silica_eV": -1.27, "slab_gap_eV": 3.993, "highest_filled_state_shares": {"O": 0.95, "Si": 0.0, "Hf": 0.05, "P": 0.0, "Gd": 0.0}, "lowest_empty_state_shares": {"O": 0.11, "Si": 0.0, "Hf": 0.88, "P": 0.0, "Gd": 0.01}, "threshold_shift_V": -0.592, "largest_force_left_eV_per_angstrom": 0.08, "dopants": {"Gd": {"effective_coordination_number": 5.22, "oxygen_bond_angstrom": 2.291, "share_of_its_oxygens_on_Si": 0.25, "share_of_its_oxygens_on_Hf": 0.4}, "P": {"effective_coordination_number": 3.94, "oxygen_bond_angstrom": 1.537, "share_of_its_oxygens_on_Si": 0.0, "share_of_its_oxygens_on_Hf": 0.56}}, "Si_O_Si_bridges": 46, "oxygens_on_one_Si": 4, "O_O_bonds": 0}, "structure_from_the_learned_potentials": {"cell_angstrom": [10.5, 10.5, 30.0], "elements": "O O O O Si O Si O O O O O Si O O Si Si Si O Si Si O O O Si O Si O O Si O O O Si O O O O O Si Si O O Si O O O O O Si Si O O O O O O Si Si O Si O O O Si Si O O Si O O Si O Hf Hf O O O O O O O O O O O O Hf O O Hf Hf O O O Hf Hf O O Hf O Hf Hf O Hf Hf Hf Hf O O Hf O Hf O O O O O O O O O O Hf O O O O Hf Hf Hf Hf O O O O Hf O Hf O O Hf O O O O P P P O Gd O O O O Gd O O O O P Gd O O O Gd O O", "tags": "010011110010000101000110111100010010000011101100100010111111000110101101212112222211122112221222111211121121112222121111211121222112122222212111111111111111111111111111", "positions_angstrom": [[7.958, 3.794, 7.738], [6.25, 8.543, 10.098], [5.118, 6.359, 5.438], [9.864, 5.05, 6.187], [2.847, 9.829, 9.575], [0.722, 2.882, 9.823], [3.33, 4.452, 11.119], [6.552, 10.061, 12.206], [9.252, 0.925, 7.889], [0.346, 1.408, 5.756], [4.638, 3.642, 11.706], [6.62, 9.999, 7.752], [1.799, 3.466, 8.7], [5.679, 4.941, 7.527], [5.818, 0.955, 5.579], [1.217, 8.401, 11.653], [1.825, 1.175, 6.434], [6.156, 8.566, 11.724], [1.164, 7.209, 6.645], [4.845, 2.131, 6.13], [5.746, 4.946, 5.894], [6.419, 3.609, 9.792], [6.839, 2.207, 11.975], [1.703, 10.051, 6.439], [0.953, 1.41, 10.447], [4.308, 6.16, 13.609], [8.04, 6.153, 11.864], [7.003, 4.884, 11.984], [5.318, 7.782, 7.767], [0.31, 5.913, 7.219], [3.46, 8.271, 6.093], [2.073, 4.387, 12.11], [8.858, 8.914, 8.918], [5.643, 9.071, 8.701], [2.496, 9.087, 10.961], [2.117, 8.838, 8.518], [7.311, 4.863, 5.429], [4.976, 3.59, 5.378], [1.847, 2.175, 7.722], [2.095, 8.552, 6.92], [9.444, 7.492, 9.526], [0.444, 9.408, 12.642], [7.825, 0.59, 10.13], [9.296, 1.217, 6.26], [10.342, 6.716, 15.165], [3.092, 3.893, 9.579], [4.357, 10.012, 9.019], [9.771, 6.56, 8.244], [8.35, 6.621, 10.335], [6.4, 3.652, 8.211], [5.002, 7.804, 6.168], [8.697, 2.614, 5.684], [0.207, 7.745, 10.561], [8.28, 0.032, 5.71], [10.388, 0.246, 10.045], [8.89, 0.648, 12.57], [3.774, 6.042, 10.998], [9.023, 0.019, 9.196], [7.526, 0.767, 11.723], [2.037, 7.267, 12.587], [6.719, 10.214, 6.114], [3.318, 1.574, 5.856], [5.481, 2.404, 7.64], [0.89, 1.438, 12.071], [10.436, 0.435, 12.969], [8.514, 4.124, 6.241], [2.366, 0.84, 9.877], [6.064, 8.851, 5.49], [6.221, 3.588, 11.384], [7.112, 7.424, 12.432], [1.253, 4.799, 7.951], [3.73, 6.94, 12.358], [6.297, 2.424, 22.799], [1.518, 5.107, 19.671], [7.762, 2.421, 24.191], [4.63, 8.286, 12.177], [2.76, 8.677, 18.034], [1.044, 5.924, 22.802], [1.044, 9.428, 22.798], [1.047, 2.427, 22.808], [9.02, 9.437, 22.601], [3.808, 7.678, 24.558], [5.127, 0.635, 21.071], [5.201, 2.004, 18.813], [4.965, 9.538, 18.991], [6.614, 4.169, 24.621], [3.771, 9.438, 22.602], [9.466, 9.49, 20.343], [7.049, 3.534, 17.519], [3.806, 4.176, 24.568], [5.184, 7.672, 23.092], [7.767, 5.921, 24.19], [7.821, 4.063, 20.5], [1.369, 7.677, 24.611], [9.022, 2.425, 22.609], [5.178, 0.674, 23.091], [6.294, 9.58, 20.521], [1.778, 4.069, 15.217], [10.36, 0.79, 20.993], [10.428, 0.677, 23.093], [7.834, 0.479, 20.413], [7.342, 7.77, 17.716], [0.943, 1.354, 19.125], [6.62, 7.672, 24.617], [3.709, 6.65, 17.674], [3.345, 8.884, 20.133], [7.767, 9.426, 24.188], [3.951, 2.208, 20.41], [10.391, 5.788, 18.928], [0.884, 1.478, 17.159], [2.516, 5.924, 24.188], [6.294, 9.423, 22.802], [2.515, 2.425, 24.196], [9.054, 4.176, 24.565], [2.621, 0.32, 19.979], [1.363, 0.674, 24.62], [2.194, 3.077, 19.72], [10.493, 4.413, 20.993], [7.8, 8.487, 19.685], [10.305, 10.122, 18.688], [9.054, 0.673, 24.566], [9.835, 2.513, 19.058], [5.086, 3.794, 20.853], [9.053, 5.839, 20.352], [6.611, 0.674, 24.617], [10.101, 7.655, 20.933], [3.805, 0.677, 24.564], [1.366, 4.178, 24.622], [10.432, 7.677, 23.089], [8.738, 2.277, 20.586], [5.454, 0.514, 17.478], [10.43, 4.174, 23.097], [2.626, 6.898, 19.706], [9.021, 5.927, 22.605], [9.059, 7.678, 24.558], [3.774, 5.922, 22.605], [2.516, 9.429, 24.186], [3.772, 2.429, 22.61], [5.179, 4.17, 23.096], [5.572, 7.161, 16.991], [6.295, 5.92, 22.806], [6.229, 4.326, 19.175], [7.45, 6.058, 18.96], [4.658, 5.366, 18.758], [2.15, 5.075, 17.584], [6.877, 3.935, 15.088], [2.768, 9.134, 16.532], [2.771, 4.247, 16.38], [7.142, 2.84, 16.123], [7.805, 7.004, 15.661], [5.873, 5.9, 15.0], [5.045, 8.033, 20.969], [5.975, 1.794, 16.048], [9.383, 5.818, 12.653], [9.324, 8.038, 17.152], [0.806, 5.448, 13.517], [7.074, 9.85, 17.362], [3.271, 2.874, 16.755], [9.203, 9.014, 14.92], [1.479, 9.699, 16.002], [9.256, 7.659, 15.612], [9.596, 0.125, 16.454], [8.427, 2.036, 16.032], [3.95, 5.208, 16.073], [3.244, 7.869, 15.854], [2.047, 1.468, 15.486], [3.772, 10.373, 16.413], [0.188, 0.916, 14.482]]}, "structure_after_r2SCAN": {"cell_angstrom": [10.5, 10.5, 30.0], "elements": "O O O O Si O Si O O O O O Si O O Si Si Si O Si Si O O O Si O Si O O Si O O O Si O O O O O Si Si O O Si O O O O O Si Si O O O O O O Si Si O Si O O O Si Si O O Si O O Si O Hf Hf O O O O O O O O O O O O Hf O O Hf Hf O O O Hf Hf O O Hf O Hf Hf O Hf Hf Hf Hf O O Hf O Hf O O O O O O O O O O Hf O O O O Hf Hf Hf Hf O O O O Hf O Hf O O Hf O O O O P P P O Gd O O O O Gd O O O O P Gd O O O Gd O O", "tags": "010011110010000101000110111100010010000011101100100010111111000110101101212112222211122112221222111211121121112222121111211121222112122222212111111111111111111111111111", "positions_angstrom": [[7.958, 3.794, 7.738], [6.23, 8.542, 10.103], [5.118, 6.359, 5.438], [9.864, 5.05, 6.187], [2.845, 9.833, 9.576], [0.719, 2.878, 9.82], [3.324, 4.453, 11.083], [6.497, 10.064, 12.198], [9.252, 0.925, 7.889], [0.346, 1.408, 5.756], [4.617, 3.649, 11.704], [6.62, 9.999, 7.752], [1.799, 3.466, 8.7], [5.679, 4.941, 7.527], [5.818, 0.955, 5.579], [1.196, 8.382, 11.624], [1.825, 1.175, 6.434], [6.118, 8.562, 11.726], [1.164, 7.209, 6.645], [4.845, 2.131, 6.13], [5.746, 4.946, 5.894], [6.41, 3.62, 9.791], [6.804, 2.202, 11.964], [1.703, 10.051, 6.439], [0.945, 1.408, 10.454], [4.227, 6.096, 13.563], [8.003, 6.157, 11.847], [6.963, 4.891, 11.988], [5.318, 7.782, 7.767], [0.31, 5.913, 7.219], [3.46, 8.271, 6.093], [2.044, 4.376, 12.034], [8.858, 8.914, 8.918], [5.643, 9.071, 8.701], [2.48, 9.086, 10.957], [2.117, 8.838, 8.518], [7.311, 4.863, 5.429], [4.976, 3.59, 5.378], [1.847, 2.175, 7.722], [2.095, 8.552, 6.92], [9.426, 7.484, 9.518], [0.395, 9.373, 12.601], [7.8, 0.578, 10.12], [9.296, 1.217, 6.26], [10.302, 6.615, 15.196], [3.11, 3.875, 9.551], [4.357, 10.012, 9.019], [9.771, 6.56, 8.244], [8.319, 6.623, 10.32], [6.4, 3.652, 8.211], [5.002, 7.804, 6.168], [8.697, 2.614, 5.684], [0.199, 7.72, 10.532], [8.28, 0.032, 5.71], [10.38, 0.251, 10.037], [8.848, 0.623, 12.538], [3.757, 6.046, 10.951], [9.012, 0.02, 9.195], [7.481, 0.76, 11.709], [2.01, 7.251, 12.555], [6.719, 10.214, 6.114], [3.318, 1.574, 5.856], [5.481, 2.404, 7.64], [0.867, 1.403, 12.08], [10.384, 0.389, 12.944], [8.514, 4.124, 6.241], [2.364, 0.843, 9.887], [6.064, 8.851, 5.49], [6.198, 3.588, 11.38], [7.083, 7.427, 12.417], [1.253, 4.799, 7.951], [3.69, 6.919, 12.328], [6.219, 2.311, 22.694], [1.44, 4.969, 19.56], [7.684, 2.308, 24.086], [4.597, 8.266, 12.188], [2.688, 8.557, 17.972], [0.966, 5.811, 22.697], [0.966, 9.315, 22.694], [0.969, 2.314, 22.703], [8.942, 9.324, 22.496], [3.73, 7.565, 24.453], [5.058, 0.527, 20.983], [5.083, 1.825, 18.711], [4.884, 9.438, 18.921], [6.536, 4.056, 24.516], [3.693, 9.325, 22.497], [9.378, 9.375, 20.258], [6.954, 3.404, 17.468], [3.728, 4.063, 24.463], [5.106, 7.559, 22.987], [7.689, 5.808, 24.085], [7.784, 3.937, 20.4], [1.291, 7.564, 24.506], [8.944, 2.312, 22.504], [5.1, 0.561, 22.986], [6.215, 9.485, 20.434], [1.74, 3.954, 15.159], [10.281, 0.677, 20.912], [10.35, 0.564, 22.988], [7.761, 0.372, 20.32], [7.262, 7.673, 17.65], [0.894, 1.227, 19.066], [6.542, 7.559, 24.512], [3.632, 6.521, 17.612], [3.28, 8.773, 20.043], [7.689, 9.313, 24.082], [3.897, 2.094, 20.312], [10.32, 5.674, 18.832], [0.899, 1.331, 17.117], [2.438, 5.811, 24.082], [6.216, 9.31, 22.697], [2.437, 2.312, 24.091], [8.976, 4.063, 24.46], [2.55, 0.182, 19.921], [1.285, 0.561, 24.515], [2.135, 2.945, 19.643], [10.431, 4.294, 20.898], [7.714, 8.394, 19.601], [10.26, 9.999, 18.641], [8.976, 0.56, 24.461], [9.789, 2.375, 18.97], [5.028, 3.672, 20.75], [8.998, 5.714, 20.256], [6.533, 0.561, 24.512], [10.012, 7.542, 20.844], [3.727, 0.564, 24.459], [1.288, 4.065, 24.518], [10.354, 7.564, 22.984], [8.682, 2.15, 20.487], [5.351, 0.361, 17.376], [10.352, 4.06, 22.992], [2.566, 6.735, 19.593], [8.943, 5.814, 22.5], [8.981, 7.565, 24.453], [3.696, 5.809, 22.5], [2.438, 9.316, 24.081], [3.694, 2.316, 22.505], [5.101, 4.057, 22.991], [5.493, 7.079, 16.934], [6.217, 5.807, 22.701], [6.188, 4.239, 19.108], [7.388, 5.96, 18.897], [4.633, 5.249, 18.636], [2.104, 4.915, 17.524], [6.81, 3.792, 15.036], [2.67, 8.976, 16.466], [2.734, 4.112, 16.314], [7.067, 2.709, 16.078], [7.766, 6.882, 15.637], [5.829, 5.785, 14.944], [4.968, 7.93, 20.873], [5.917, 1.655, 15.991], [9.345, 5.825, 12.634], [9.241, 7.995, 17.103], [0.781, 5.406, 13.503], [6.984, 9.731, 17.298], [3.248, 2.747, 16.67], [9.138, 8.876, 14.838], [1.388, 9.546, 15.949], [9.202, 7.558, 15.58], [9.524, 0.001, 16.421], [8.362, 1.935, 15.995], [3.89, 5.09, 16.014], [3.123, 7.698, 15.805], [2.035, 1.316, 15.394], [3.696, 10.189, 16.315], [0.107, 0.812, 14.471]]}, "run_times": ["melt and quench of 2 cells with the learned potential PET-MAD, 64 runs (168 atoms): 2,026 to 5,715 s each on 4 vCPUs (AMD EPYC, Intel Xeon).", "r²SCAN relaxation in VASP, 127 runs (168 atoms): 1,042 to 12,945 s each on 16 vCPUs (AMD EPYC, Intel Xeon).", "HSE06 single point in VASP, 4 runs (168 atoms): 2,112 to 3,821 s each on 16 vCPUs (AMD EPYC)."]}